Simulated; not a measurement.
{"formula": "Ce3Ga", "space_group": "Pm-3m", "property": "Bader charges", "method": {"name": "r²SCAN, with Bader's analysis of the density", "program": "our DFT code", "known_error": "In our tests on over 100 crystals, our DFT code's and VASP's mean charges of an element differed by 0.01 e in the median, and by about 0.3 e at most, in perchlorates, where our DFT code's match a calculation with all the electrons."}, "notes": ["A Bader charge is not an oxidation state: in a salt it's usually smaller, and in an alloy it also counts how the atoms share the space.", "Our own script averages the atoms' charges, and gives any maximum of the density on a bond between two like atoms of a non-metal or metalloid to those atoms.", "Electrons between the atoms, as in an electride, count as an atom's unless the density has a maximum there.", "The remaining notes are on the crystal's structure and ground state.", "r²SCAN leaves the 4f electron of trivalent Ce at the Fermi level, which can make an insulator a metal. A partly filled 4f shell has several states in r²SCAN, and a calculation can end in one that is up to 0.1 eV per atom above the lowest.", "r²SCAN can give a metal moments that are too large, or that the real one lacks, and can choose the wrong order."], "caution": "The crystal's structure or ground state is in some doubt; see the notes after the results.", "values": {"mean_charges_e": {"Ce": 0.5, "Ga": -1.49}, "mean_basin_volumes_Å3": {"Ce": 25.1, "Ga": 28.6}}, "structure": {"cell": {"a": 4.7}, "sites": [["Ce", "3c", 0, 0.5, 0.5], ["Ga", "1a", 0, 0, 0]], "relaxed_in": "r²SCAN", "starting_structure": "a calculated one from the Materials Project"}, "ground_state": {"method": "r²SCAN", "program": "our DFT code", "energy_above_hull_meV_per_atom": 3, "magnetic_order": "ferromagnetic"}, "notes_on_the_results": {"notes": ["The remaining notes are on the crystal's structure and ground state.", "Learned potentials relaxed some other structures of this formula and put them higher, and DFT didn't calculate them, so one may still be lower."]}, "run_times": {"this_property": ["Our DFT code, r²SCAN single point with Bader charges (4 atoms, 2,048 k-points, spin-polarised): 55 s on 4 vCPUs (AMD EPYC)."]}}